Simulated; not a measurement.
{"formula": "KCoRhCl6", "space_group": "C2", "property": "refractive index and optical absorption", "method": {"name": "r²SCAN+U+rVV10 by independent particles, moved to HSE06's gap, without excitons, local fields, phonons or spin–orbit coupling", "program": "dft", "known_error": "We have no test on magnets, and in our tests on 54 other crystals with direct gaps over 1.2 eV, it missed the refractive index measured below the gap by 3% on average."}, "notes": ["In a magnet one shift for all transitions is crude, and those within an ion's own shell, which colour many such crystals, are missing.", "The onsets share the error of HSE06's gap. In our tests on 44 magnetic insulators of 3d metals, HSE06 missed the measured gap, mostly an edge of absorption, by 0.7 eV on average, and was usually too wide.", "Coordinates of k are in the reciprocal axes of the conventional cell.", "The remaining notes are on the crystal's structure and ground state.", "The crystal's structure is within 0.1 Å of space group P312.", "In our tests on five chlorides and bromides, the gap in r²SCAN with a U was up to 1.5 eV too narrow.", "r²SCAN+U+rVV10 can choose the wrong magnetic order, or give one to a crystal that really has none.", "With a U, an order of the d orbitals can distort a crystal far more than it really does."], "caution": "The crystal's structure or ground state is in some doubt; see the notes after the results.", "values": {"refractive_index_at_long_wavelengths": 1.87, "electronic_permittivity": 3.49, "refractive_index_at_589_nm": 1.93, "refractive_index_at_589_nm_by_polarisation": {"along c": 1.88, "along a": 1.95, "along b": 1.95}, "birefringence_at_long_wavelengths": 0.06, "birefringence_at_589_nm": 0.077, "abbe_number": 20, "onset_of_direct_absorption_at_1_per_μm_eV": 3.57, "onset_above_band_gap_eV": 0.14, "onset_of_direct_absorption_at_10_per_μm_eV": 3.65, "direct_absorption_at_589_nm_per_μm": 0, "efficiency_of_an_ideal_solar_cell_0.5_μm_thick_by_direct_absorption_percent": 1.0}, "structure": {"cell": {"a": 6.164, "b": 10.738, "c": 6.897, "beta": 90.07}, "sites": [["K", "2a", 0, 0, 0], ["Co", "2b", 0, 0.667, 0.5], ["Rh", "2b", 0, 0.334, 0.5], ["Cl", "4c", 0.1338, 0.4946, 0.6971], ["Cl", "4c", 0.1714, 0.1844, 0.6962], ["Cl", "4c", 0.1885, 0.8225, 0.6946]], "relaxed_in": "r²SCAN+U+rVV10 (U = 2.3 eV on Co)", "starting_structure": "a calculated one from the Alexandria database"}, "ground_state": {"method": "r²SCAN+U+rVV10", "program": "dft", "energy_above_hull_meV_per_atom": 25, "magnetic_order": "ferromagnetic", "kind_of_order_is_decided_in_this_method": false}, "notes_on_the_results": {"notes": ["Every transition is moved up by 1.30 eV, which makes the least direct gap 3.56 eV, as in HSE06. The band gap in HSE06 is 3.43 eV, and without a phonon or the flip of a spin nothing is absorbed between the two.", "The transition across r²SCAN+U+rVV10's least direct gap, at a point near k = (0.48, 0.05, −0.28), is weak: its Kane energy 2|p|²/m is 0.04 eV, as a mean over polarisations. That is summed over the 2 transitions within about 0.03 eV of the lowest. The first transition at that point whose mean Kane energy is 1 eV or more lies 1.90 eV higher. But absorption is strong just above that gap, so the transition across the least direct gap doesn't describe the edge.", "The polarisations' onsets lie close together: their spread, from where one reaches 1 per μm to where all do, is 0.02 eV.", "Up to 11 eV, the mean ε₂, smoothed by 0.1 eV, has 6 peaks, of which the lowest in energy and the most prominent are 1.3 at 3.8 eV, 4.8 at 5.6 eV, 3.6 at 6.3 eV and 3.4 at 6.9 eV.", "The remaining notes are on the crystal's structure and ground state.", "The crystal's relaxation began in space group P312 with 9 atoms in the primitive cell, and didn't keep that symmetry.", "The magnetic order is undecided, since the lowest states are too close to rank with confidence."]}, "run_times": {"this_property": ["HSE06 single point with band energies (9 atoms, 36 k-points, bands at 7 k-points, spin-polarised): 78 s on 16 vCPUs (Intel Xeon).", "r²SCAN+U+rVV10 single point with independent-particle optics (9 atoms, 180 k-points, 96 bands, k·p interpolation between the k-points, spin-polarised): 62 s on 16 vCPUs (Intel Xeon).", "r²SCAN+U+rVV10 single point with independent-particle optics (9 atoms, 180 k-points, 1 k-point for the optics, 27 empty bands, spin-polarised): 1.9 min on 16 vCPUs (Intel Xeon).", "Together these used 67 vCPU-minutes."]}}